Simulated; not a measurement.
{"formula": "Ca4Pt3Bi8", "space_group": "P-4m2", "property": "optical response and colour of a metal", "method": {"name": "r²SCAN+rVV10", "program": "dft", "known_error": "In our tests on 21 metals, its reflectance near 633 nm missed the measured one by 4 percentage points in the median, but by 19 to 28 in copper, TiN and AuAl₂, and in an earlier test by 38 in VN."}, "notes": ["The spectrum is that of independent particles, without local fields or spin–orbit coupling. The free electrons' damping isn't calculated, but taken as 0.1 eV. The transitions between bands are smeared by 0.1 eV, and their lifetimes, which would smooth peaks and dips, are left out.", "A reflectance is a flat surface's at normal incidence, and the colour is that of its mirror reflection in daylight. They and ε are means over polarisations. The film is free-standing and has that mean ε, and the sunlight is AM1.5G. The sphere is far smaller than the wavelength, and a value for a range is a mean over photon energy.", "The lowest plasmon is taken as the first energy at which ε₁ rises through zero with an ε₂ under 2, or under 5 if that zero is sharp. The strongest peak of energy loss can lie far higher. Over 8 eV ε₁ often grazes zero, so the plasmon can be many eV wide, and another zero could have counted. Its energy hasn't been tested against measurement."], "values": {"unscreened_plasma_energy_of_free_electrons_eV": 4.4, "least_unscreened_plasma_energy_over_polarisations_eV": 1.69, "polarisation_of_plasmon_and_onset": "across c", "lowest_plasmon_eV": 13.25, "interband_onset_eV": null, "reflectance_percent": {"450 nm": 46, "550 nm": 66, "633 nm": 73, "650 nm": 74}, "permittivity_at_633_nm": {"ε1": -13, "ε2": 8.7}, "interband_ε2": {"0.5 eV": 108, "0.75 eV": 69, "1 eV": 41, "1.25 eV": 27, "1.5 eV": 19, "2 eV": 8.0, "3 eV": 6.6, "5 eV": 6.6}, "plasmonic_quality_−ε1/ε2_at_633_nm": 1.5, "colour_CIELAB": {"L*": 85, "a*": -1, "b*": 18, "C*": 18}, "sunlight_absorbed_by_an_opaque_piece_percent": 30, "daylight_through_a_10_nm_film_percent": 45, "width_of_hyperbolic_range_eV": 0.0, "absorption_of_a_small_sphere_in_water_um2_per_um3": {"400 to 700 nm": 29, "700 to 1350 nm": 3.8}, "mean_interband_ε2_from_800_to_2500_nm": 47}, "structure": {"cell": {"a": 4.646, "c": 18.844}, "sites": [["Ca", "2g", 0, 0.5, 0.1153], ["Ca", "2g", 0, 0.5, 0.6118], ["Pt", "1a", 0, 0, 0], ["Pt", "1b", 0.5, 0.5, 0], ["Pt", "1c", 0.5, 0.5, 0.5], ["Bi", "2e", 0, 0, 0.2532], ["Bi", "2f", 0.5, 0.5, 0.2503], ["Bi", "2g", 0, 0.5, 0.4248], ["Bi", "2g", 0, 0.5, 0.9172]], "relaxed_in": "r²SCAN+rVV10", "starting_structure": "a calculated one from the Alexandria database"}, "ground_state": {"method": "r²SCAN+rVV10", "program": "dft", "energy_above_hull_meV_per_atom": 71, "magnetic_order": "none"}, "notes_on_the_results": {"notes": ["The free electrons' plasma energy is 4.40 eV (5.3 across c and 1.7 along c). The plasmon is given for light polarised across c, where the crystal conducts best. That polarisation's ε₁ first rises through zero at 3.36 eV, but with an ε₂ of 6.5 that is too damped to count as a plasmon. The lowest zero that is sharp, or has little loss, is the plasmon at 13.25 eV.", "Up to 8 eV, the mean ε₂ of the transitions between bands has a local peak of 9.1 at 3.6 eV. For light polarised across c, the ε₂ of the transitions between bands is already over 1 at 0.3 eV, the lowest energy that is looked at, so no onset is given. A clear window, in which it stays under 1 just above the plasmon, is looked for only where the plasmon lies under 5 eV.", "At 633 nm, by axis, ε is −17 + 8.2i across c and −4.3 + 9.7i along c. Depending on the polarisation, it reflects 83% across c and 53% along c, a contrast of 30 points.", "Between 0.5 and 5 eV, a small sphere of it in water absorbs with its most prominent peak at 2.92 eV, where its cross-section for each volume is 45 μm² per μm³ and ε is −2.5 + 5.7i for the polarisation that absorbs most. By 5 eV that cross-section has risen further, to 72. The sphere's plasmon needs ε₁ near −3.5 and a small ε₂.", "From 3.55 eV to 4.73 eV, ε₁ is negative for one polarisation and positive for another, and that is the widest of several such stretches. But to count as hyperbolic it has to be larger in size than ε₂ in both, and no such range is 0.05 eV wide. Within that stretch it comes nearest at 3.84 eV, where ε is −1.9 + 7.2i across c and 1.3 + 8.3i along c."]}, "run_times": {"this_property": ["r²SCAN+rVV10 single point with independent-particle optics (15 atoms, 196 k-points, 98-point k-mesh for the optics, 257 bands, k·p interpolation between the k-points): 71 s on 16 vCPUs (AMD EPYC)."]}}